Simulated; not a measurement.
{"formula": "YNiAuIn", "space_group": "F-43m", "property": "Bader charges", "method": {"name": "r²SCAN, with Bader's analysis of the density", "program": "our DFT code", "known_error": "In our tests on over 100 crystals, our DFT code's and VASP's mean charges of an element differed by 0.01 e in the median, and by about 0.3 e at most, in perchlorates, where our DFT code's match a calculation with all the electrons."}, "notes": ["A Bader charge is not an oxidation state: in a salt it's usually smaller, and in an alloy it also counts how the atoms share the space.", "Our own script averages the atoms' charges, and gives any maximum of the density on a bond between two like atoms of a non-metal or metalloid to those atoms.", "Electrons between the atoms, as in an electride, count as an atom's unless the density has a maximum there.", "The values leave out spin–orbit coupling."], "structure": {"cell": {"a": 6.73}, "sites": [["Y", "4a", 0, 0, 0], ["Ni", "4c", 0.25, 0.25, 0.25], ["Au", "4d", 0.75, 0.75, 0.75], ["In", "4b", 0.5, 0.5, 0.5]], "relaxed_in": "r²SCAN", "starting_structure": "a calculated one from the Alexandria database"}, "values": {"mean_charges_e": {"Y": 1.69, "Ni": -0.65, "Au": -1.26, "In": 0.22}, "mean_basin_volumes_Å3": {"Y": 14.3, "Ni": 17.9, "Au": 24.4, "In": 19.6}}, "ground_state": {"method": "r²SCAN", "program": "our DFT code", "energy_above_hull_meV_per_atom": 156, "magnetic_order": "none"}, "run_times": {"this_property": ["Our DFT code, r²SCAN single point with Bader charges (4 atoms, 14×14×14 k-mesh): 20 s on 4 vCPUs (Intel Xeon)."]}}